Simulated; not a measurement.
{"formula": "CaSiO3", "space_group": "C2/c", "property": "lattice thermal conductivity", "of": {"temperature_K": 600}, "method": {"name": "the phonons' Boltzmann equation with three-phonon, four-phonon and isotope scattering, and wave-like tunnelling between branches, on forces from r²SCAN", "program": "The DFT code, phono3py 4.13 and FourPhonon 1.3, with our own scripts for the force constants", "known_error": "In our tests near 300 K, some in PBEsol, crystals that were too anharmonic for this method or had imaginary modes came out at 0.3 to 4 times the measured value."}, "notes": ["An element's sites are numbered in the order in which the structure lists them.", "Wavevectors q are in the reciprocal axes of the conventional cell.", "The remaining notes are on the crystal's structure and ground state.", "A real form can lie above another if it is made at high pressure or temperature. DFT can also misrank two forms, as r²SCAN puts rutile above anatase, and hcp Co above bcc.", "The gap in r²SCAN is typically 20 to 30% too narrow, by our tests."], "caution": "Some of these results are doubtful; see the notes after them.", "structure": {"cell": {"a": 11.806, "b": 6.846, "c": 10.513, "beta": 111.26}, "sites": [["Ca", "4c", 0.25, 0.25, 0], ["Ca", "8f", 0.0869, 0.2407, 0.499], ["Si", "4e", 0, 0.8407, 0.25], ["Si", "8f", 0.1281, 0.4528, 0.2447], ["O", "4e", 0, 0.3581, 0.25], ["O", "8f", 0.0499, 0.0558, 0.8948], ["O", "8f", 0.1116, 0.3061, 0.7477], ["O", "8f", 0.1277, 0.4043, 0.096], ["O", "8f", 0.2293, 0.3989, 0.3876]], "relaxed_in": "r²SCAN", "starting_structure": "a measured one from the Crystallography Open Database"}, "values": {"conductivity_W_per_m_K": null}, "ground_state": {"method": "r²SCAN", "program": "dft", "energy_above_hull_meV_per_atom": 17, "magnetic_order": "none"}, "notes_on_the_results": {"notes": ["The conductivity isn't settled, since at 600 K the calculated widths of its phonons are on average 17.0% of their frequencies, counting none as over 100%, and we trust this perturbation theory only up to 8%. Without four-phonon scattering, whose calculated rates are unsure once they are so high, the mean width would be 10.7%. The fitted force constants give no imaginary phonon.", "The solution itself came to 1.20 W/(m K), as a mean over directions. That and the figures below may be far off, and count as no values. In our tests, crystals that were too anharmonic mostly came out at 0.4 to 0.9 times their measured conductivities, but CuI at 4 times. The force constants were fitted to the forces in 70 randomly displaced supercells, with Born charges found by perturbation theory with r²SCAN.", "By direction, the solution came to 1.17 W/(m K) along a, 1.13 along b and 1.26 along c, and its principal values are 1.13, 1.15 and 1.32. The lowest lies along b.", "The heat capacity is 2.76 MJ/(m³ K). In displacements as large as classical thermal motion's, the cubic forces are 19% of the harmonic ones. The strongest bonds set that figure, which says little of a loosely held atom. Over all the modes, most of which carry little heat, the phonons' widths are on average 17.0% of their frequencies, and would be 10.7% without four-phonon scattering. Four-phonon collisions make 28% of the scattering of those that carry the heat.", "Half of the heat is carried by phonons below 72 cm⁻¹, and nine tenths below 567, in a spectrum that reaches 1169 and whose widest gap runs from 738 to 915. Half is carried by free paths of over 2.4 nm, in modes that hold 0.43% of the heat capacity. Half is carried by phonons that are faster than 3.4 km/s, and half by those that live longer than 0.52 ps. These medians follow whichever modes still carry the heat, so more scattering can raise them.", "By frequency, in steps of 200 cm⁻¹ from zero, the shares of the heat are 68, 15, 8, 1, 2 and 7%. By branch, counted from the lowest at each wavevector, the first 6 carry 23, 22, 8, 1, 1 and 1%, and the other 84 together 43%.", "These are the 8 modes with the largest shares of the heat on this mesh of 210 wavevectors, each with its number of equivalent wavevectors, its frequency, speed and lifetime, and their joint share: branch 3 at q = (0, 1/7, 0), ×2, 45 cm⁻¹, 6.3 km/s, 2.4 ps, 3.8%; branch 1 at q = (0, 0, 1/5), ×2, 32 cm⁻¹, 4.7 km/s, 4.5 ps, 3.8%; branch 2 at q = (0, 0, 1/5), ×2, 33 cm⁻¹, 4.8 km/s, 4.1 ps, 3.7%; branch 2 at q = (1/3, 0, 0), ×2, 43 cm⁻¹, 4.9 km/s, 2.8 ps, 3.6%; branch 2 at q = (0, 1/7, 0), ×2, 34 cm⁻¹, 4.8 km/s, 4.0 ps, 3.6%; branch 1 at q = (0, 1/7, 0), ×2, 27 cm⁻¹, 3.8 km/s, 6.1 ps, 3.4%; branch 1 at q = (0, 1/7, 1/5), ×4, 35 cm⁻¹, 3.4 km/s, 4.1 ps, 3.4%; branch 2 at q = (1/3, 0, −1/5), ×2, 41 cm⁻¹, 4.8 km/s, 2.5 ps, 3.3%. The modes nearest Γ also stand for the longer waves that the mesh misses, so their shares, and those of the lowest frequencies, depend on the mesh. The four-phonon rates are sampled at random, so the lifetime and share of a mode that is scattered mostly that way can be far off.", "It would be 21% higher without four-phonon scattering, the same with one isotope of each element, and the same by relaxation times, which treat every collision as resisting the flow. Tunnelling between modes gives 67% of it, or 0.80 W/(m K), which is left out of the shares of the heat above. Our own correction for the longest sound waves, which phono3py's mesh samples poorly, gives 6% of the conductivity. In grains of 100 nm, whose walls scatter every phonon, it is 1.17 W/(m K), or 98% as much. Of the heat in those grains, tunnelling aside, half is carried below 81 cm⁻¹ and nine tenths below 716, and the lowest three branches carry 51%. With the bulk crystal's tunnelling, the conductivity within such a grain is 1.14 W/(m K) along a, 1.10 along b and 1.23 along c. Tunnelling isn't calculated again for the mean values without four-phonon scattering, with one isotope of each element and in grains, but is held at 0.80 W/(m K).", "By the fitted force constants, the lowest optical mode at Γ is 78 cm⁻¹, with 48% of its kinetic energy on Ca (44% on Ca1), 41% on O (17% on O5 and 13% on O2) and 10% on Si; and the lowest mode of the waves that double the cell, at q = (1/2, 1/2, 1/2), is 64 cm⁻¹, with 72% of its kinetic energy on O (39% on O5 and 15% on O2), 17% on Si (11% on Si2) and 10% on Ca (10% on Ca2).", "At 600 K its phonons are strongly damped. Heat then also shifts their frequencies, which is left out, and can change the value by a third or more.", "A separate calculation of its harmonic spectrum, by frozen waves, found no imaginary mode at its own wavevectors.", "The remaining notes are on the crystal's structure and ground state.", "The crystal lies 17 meV per atom above another structure of this formula, a measured one (COD 9005777) in space group P-1."]}, "run_times": {"this_property": ["Drawing of randomly displaced supercells: 3 s on 4 vCPUs (Intel Xeon).", "r²SCAN single point, 68 runs: from 8 s (150 atoms, 1 k-point) to 31 s (150 atoms, 4 k-points) on 16 vCPUs, summing to 17 min.", "r²SCAN single point, 6 runs (90 atoms, 2 k-points): 17 to 23 s each on 4 vCPUs (AMD EPYC), summing to 1.9 min.", "r²SCAN DFPT permittivity and Born charges with their ground state (30 atoms, 24 k-points, further k-points of its own for the field's response): 26 s on 16 vCPUs (AMD EPYC).", "phono3py and FourPhonon, phonon Boltzmann transport with three-phonon scattering and randomly sampled four-phonon processes, after a fit of force constants to given forces (30 atoms, 210 three-phonon q-points): 16 min on 16 vCPUs (Intel Xeon).", "Together these used 9.1 vCPU-hours."]}}